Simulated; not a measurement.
{"formula": "C10H14MnO12", "space_group": "C2/c", "property": "refractive index and optical absorption", "method": {"name": "r²SCAN+U+rVV10 by independent particles, moved to HSE06's gap, without excitons, local fields, phonons or spin–orbit coupling", "program": "dft", "known_error": "We have no test on magnets, and in our tests on 54 other crystals with direct gaps over 1.2 eV, it missed the refractive index measured below the gap by 3% on average."}, "notes": ["In a magnet one shift for all transitions is crude, and those within an ion's own shell, which colour many such crystals, are missing.", "The onsets share the error of HSE06's gap. In our tests on eight chalcogenides of divalent manganese, HSE06 missed the measured gap by 0.3 eV on average, and was about 1 eV too narrow in the one oxide.", "Coordinates of k are in the reciprocal axes of the conventional cell.", "The remaining notes are on the crystal's structure and ground state.", "In our tests on oxides of divalent Mn or Ni, the gap in r²SCAN with a U was mostly too narrow, by up to 1.8 eV.", "r²SCAN+U+rVV10 can choose the wrong magnetic order, or give one to a crystal that really has none."], "caution": "The crystal's structure or ground state is in some doubt; see the notes after the results.", "structure": {"cell": {"a": 11.775, "b": 12.903, "c": 8.816, "beta": 95.88}, "sites": [["Mn", "4e", 0, 0.1538, 0.25], ["H", "8f", 0.1202, 0.4909, 0.2172], ["H", "8f", 0.1065, 0.0431, 0.0357], ["H", "8f", 0.106, 0.0287, 0.6828], ["H", "8f", 0.1356, 0.2121, 0.5184], ["H", "8f", 0.0702, 0.4, 0.3496], ["H", "8f", 0.2068, 0.1498, 0.4111], ["H", "8f", 0.2192, 0.4206, 0.3452], ["C", "8f", 0.1109, 0.2806, 1.0038], ["C", "8f", 0.1221, 0.2108, 0.8716], ["C", "8f", 0.1299, 0.3681, 0.9092], ["C", "8f", 0.14, 0.3041, 0.7762], ["C", "8f", 0.1354, 0.4564, 0.3299], ["O", "8f", 0.091, 0.2716, 0.1389], ["O", "8f", 0.1052, 0.0426, 0.1462], ["O", "8f", 0.1173, 0.1166, 0.8495], ["O", "8f", 0.1303, 0.465, 0.9474], ["O", "8f", 0.1311, 0.1527, 0.4474], ["O", "8f", 0.154, 0.3181, 0.6396]], "relaxed_in": "r²SCAN+U+rVV10 (U = 1.7 eV on Mn)", "starting_structure": "a measured one from the Crystallography Open Database"}, "values": {"refractive_index_at_long_wavelengths": 1.74, "electronic_permittivity": 3.02, "refractive_index_at_589_nm": 1.79, "refractive_index_at_589_nm_by_polarisation": {"nearly perpendicular to the bc plane": 1.5, "along b": 1.9, "at 10° from c": 1.92}, "birefringence_at_long_wavelengths": 0.37, "birefringence_at_589_nm": 0.421, "abbe_number": 20, "onset_of_direct_absorption_at_1_per_μm_eV": 3.96, "onset_above_band_gap_eV": 0.11, "onset_of_direct_absorption_at_10_per_μm_eV": 4.6, "direct_absorption_at_589_nm_per_μm": 0, "efficiency_of_an_ideal_solar_cell_0.5_μm_thick_by_direct_absorption_percent": 0.1}, "ground_state": {"method": "r²SCAN+U+rVV10", "program": "dft", "energy_above_hull_meV_per_atom": 245, "magnetic_order": "ferromagnetic", "kind_of_order_is_decided_in_this_method": false}, "notes_on_the_results": {"notes": ["Every transition is moved up by 1.14 eV, which makes the least direct gap 3.86 eV, as in HSE06. That is also its band gap, to within 0.02 eV.", "The transition across r²SCAN+U+rVV10's least direct gap, at a point near k = (0, 0.44, 0), is forbidden or nearly so: its Kane energy 2|p|²/m is under 0.01 eV. The first transition at that point whose mean Kane energy is 1 eV or more lies 0.90 eV higher.", "Some polarisation reaches 1 per μm at 3.91 eV, and at 4.46 eV all of them do, a spread of 0.56 eV. The first polarisation lies along b and the last nearly perpendicular to the bc plane, 90° apart.", "Up to 11 eV, the mean ε₂, smoothed by 0.1 eV, has peaks of 6.0 at 4.9 eV, 1.9 at 7.8 eV, 1.8 at 8.5 eV and 0.80 at 9.4 eV.", "The remaining notes are on the crystal's structure and ground state.", "Its volume ends 9% smaller and its cell's a ends 6% shorter than in the measured structure from which it began. The calculation leaves out thermal and zero-point expansion.", "The magnetic order is undecided, since the lowest states are too close to rank with confidence."]}, "run_times": {"this_property": ["HSE06 single point with band energies (74 atoms, 12 k-points, bands at 5 k-points, spin-polarised): 48 s on 32 vCPUs (AMD EPYC).", "r²SCAN+U+rVV10 single point with independent-particle optics (74 atoms, 75 k-points, 325 bands, k·p interpolation between the k-points, spin-polarised): 2.5 min on 16 vCPUs (AMD EPYC).", "r²SCAN+U+rVV10 single point with independent-particle optics (74 atoms, 75 k-points, 1 k-point for the optics, 111 empty bands, spin-polarised): 3.7 min on 16 vCPUs (Intel Xeon).", "Together these used 2.1 vCPU-hours."]}}